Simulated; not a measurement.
{"formula": "MgSO4·H2O", "space_group": "C2/c", "property": "Seebeck coefficient against doping and temperature", "of": {"carriers": "holes"}, "method": {"name": "Boltzmann equation at a constant relaxation time, on r²SCAN's bands with spin–orbit coupling", "program": "The DFT code and BoltzTraP2 26.3.1", "known_error": "In our only tests with gaps over 1 eV in r²SCAN, on three oxides and TiCoSb, whose gaps reach 2.2 eV, it fell short of all 14 measured coefficients, typically by a third."}, "notes": ["BoltzTraP2 interpolated the bands from 124 k-points that symmetry leaves distinct, and misses further points near the edges by about 1 meV.", "Each mass is that of one parabolic band with as many holes and the same conductivity or Seebeck coefficient.", "The values without an axis are for grains of all orientations side by side. In so low a symmetry the axes are the conductivity's principal ones, which are found anew at each doping and temperature.", "While one sign of carrier conducts, the coefficient depends on how the relaxation time changes with energy, and not on its length. The second set of values has scattering in proportion to the density of states, which in doped crystals missed measurements by more, nearly always falling short, and sometimes had the wrong sign.", "Doping only moves the Fermi level in the static crystal's bands, which is crude at 10²¹ per cm³. Phonon drag and polarons are left out, and whether the crystal can be so doped or so heated isn't calculated.", "The remaining notes are on the crystal's structure and ground state.", "The gap in r²SCAN is typically 20 to 30% too narrow, by our tests."], "caution": "Some of these results are doubtful; see the notes after them.", "structure": {"cell": {"a": 6.783, "b": 7.775, "c": 7.507, "beta": 116.09}, "sites": [["Mg", "4c", 0.25, 0.25, 0], ["H", "8f", 0.0875, 0.0439, 0.7057], ["S", "4e", 0, 0.4113, 0.25], ["O", "4e", 0, 0.8812, 0.25], ["O", "8f", 0.0259, 0.3037, 0.1013], ["O", "8f", 0.1972, 0.477, 0.8466]], "relaxed_in": "r²SCAN", "starting_structure": "a measured one from the Crystallography Open Database"}, "values": {"net_doping_per_cm3": [1e+18, 1e+19, 1e+20, 1e+21], "seebeck_coefficient_microvolt_per_K": {"300 K": [724, 526, 331, 159], "600 K": [822, 624, 426, 234], "900 K": [866, 667, 469, 273]}, "seebeck_coefficient_with_scattering_by_density_of_states_microvolt_per_K": {"300 K": [638, 440, 245, 79], "600 K": [760, 562, 365, 182], "900 K": [826, 628, 431, 240]}, "seebeck_coefficient_by_axis_microvolt_per_K": {"best conducting": {"300 K": [716, 518, 323, 148], "600 K": [808, 609, 412, 218], "900 K": [852, 654, 456, 260]}, "second": {"300 K": [732, 534, 340, 171], "600 K": [834, 636, 438, 246], "900 K": [876, 678, 480, 283]}, "third": {"300 K": [730, 531, 336, 166], "600 K": [836, 638, 440, 249], "900 K": [875, 677, 478, 281]}}, "conductivity_over_relaxation_time_1e18_per_ohm_m_s": {"300 K": [0.0042, 0.042, 0.41, 3.5], "600 K": [0.0028, 0.028, 0.28, 2.6], "900 K": [0.0022, 0.022, 0.22, 2.1]}, "conductivity_over_relaxation_time_by_axis_1e18_per_ohm_m_s": {"best conducting": {"300 K": [0.0064, 0.064, 0.62, 5.1], "600 K": [0.0038, 0.038, 0.38, 3.4], "900 K": [0.0029, 0.029, 0.29, 2.7]}, "second": {"300 K": [0.0041, 0.041, 0.4, 3.5], "600 K": [0.003, 0.03, 0.29, 2.8], "900 K": [0.0025, 0.025, 0.25, 2.4]}, "third": {"300 K": [0.0022, 0.022, 0.21, 1.8], "600 K": [0.0016, 0.016, 0.16, 1.5], "900 K": [0.0013, 0.013, 0.13, 1.3]}}, "fermi_level_below_the_valence_band_top_eV": {"300 K": [-0.15, -0.09, -0.03, 0.04], "600 K": [-0.38, -0.26, -0.14, -0.01], "900 K": [-0.62, -0.44, -0.26, -0.08]}, "conductivity_mass_in_electron_masses": {"300 K": [6.7, 6.7, 6.8, 8.1], "600 K": [10, 10, 10, 11], "900 K": [13, 13, 13, 13]}, "seebeck_mass_in_electron_masses": {"300 K": [5.9, 6.0, 6.0, 6.6], "600 K": [6.4, 6.4, 6.4, 6.4], "900 K": [6.0, 6.0, 5.9, 5.9]}, "highest_power_factor_over_relaxation_time_1e10_W_per_m_K2_s": {"300 K": 8.7, "600 K": 14, "900 K": 16}, "doping_at_that_power_factor_per_cm3": {"300 K": 1e+21, "600 K": 1e+21, "900 K": 1e+21}, "seebeck_coefficient_at_that_power_factor_microvolt_per_K": {"300 K": 159, "600 K": 234, "900 K": 273}, "gap_of_these_bands_eV": 6.45}, "ground_state": {"method": "r²SCAN", "program": "dft", "energy_above_hull_meV_per_atom": 0, "magnetic_order": "none"}, "notes_on_the_results": {"notes": ["The holes are so heavy that they may hop rather than move in bands, which the calculation assumes.", "The bands have a gap of 6.45 eV, against a gap of 6.45 eV without spin–orbit coupling.", "Within 0.3 eV of their top, the valence bands have maxima at Γ (one valley), at the zone-boundary point k = (0, 0, 0.5) (one valley, 0.13 eV lower) and at Γ (one valley, 0.26 eV lower). Here k is in the reciprocal axes of the conventional cell. Valleys with a barrier of under 15 meV between them count as one.", "The highest power factor is sought among the dopings of 10¹⁷ to 10²¹ per cm³ that give the coefficient the carriers' own sign, and leave the Fermi level within 0.5 eV of the gap. At 300, 600 and 900 K it is still rising at one of those limits."]}, "run_times": {"this_property": ["r²SCAN+SOC single point with band energies, 3 runs (18 atoms, 63 k-points): from 7 s (bands at 12 k-points) to 17 s (bands at 70 k-points) on 16 vCPUs (AMD EPYC), summing to 38 s.", "BoltzTraP2, band interpolation and Boltzmann transport (18 atoms, 7 bands, 124 irreducible k-points): 4 s on 4 vCPUs (AMD EPYC).", "BoltzTraP2, band interpolation and search for valleys (18 atoms, 7 bands, 124 irreducible k-points): 2 s on 4 vCPUs (AMD EPYC).", "Together these used 11 vCPU-minutes."]}}